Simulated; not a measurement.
{"material": "amorphous Al₀.₅Si₀.₅N₁.₁₇ on Si", "family": "amorphous insulators on silicon, germanium and other cubic channels", "design": {"channel": "Si", "host": "Al", "guest": "Si", "share": 0.5, "nitrogen": 1}, "what": "one periodic stack of amorphous Al₀.₅Si₀.₅N₁.₁₇ and Si(001), with two interfaces", "formula": "Al37N97Si125", "method": "A stack is periodic, with two abrupt interfaces on Si(001), and has no native oxide, interlayer, hydrogen or fixed charge. The insulator has just enough extra anions to take the electrons of the faces' cut bonds. The insulator was melted and quenched between the faces by the learned potential PET-MAD, with every mass set to 25 u, under restraints that keep the channel whole, its back bonds free of anions, the anions apart and the film unpolarised. Then r²SCAN relaxed it for up to about eight steps at one k-point, with the channel's inner planes held, and lined up the two sides by the potentials at their atoms. The insulator's edges are medians over 5 cells of the glass alone, which PET-MAD quenched and r²SCAN relaxed. They are from PBE0 with 1/ε∞ of exact exchange, in one snapshot of PET-MAD's zero-point and 300 K vibrations. The channel's edges are HSE06's at r²SCAN's lattice, with the valence edge raised as spin–orbit coupling raises r²SCAN's. The code is our DFT code, but for the channel's lattice and spin–orbit shift and the glass's ε∞, which are VASP's.", "check_against_measurements": {"summary": "This method failed its check, against internal photoemission from one group on 12 channels and photoemission from seven groups on silicon. Between channels, a change in the insulator's conduction edge over the channel's valence edge was 0.68 eV off (root mean square), where 0.5 was allowed and predicting no change gives 0.70. A change of insulator was 0.69 eV off for electrons, against 0.64, and 0.87 for holes, against 0.92. Without silica, both were about twice as far off as predicting no change. Against internal photoemission, the conduction edges of insulators other than silica lay 0.5 eV too low on silicon, on average, and 0.5 eV too high on germanium. Barriers for holes were 0.7 eV too high on average, and Al₂O₃'s and HfO₂'s on silicon 0.9 to 2.3 eV too high. Nine of the alloy channels weren't compared, SiGe among them. The channel's gap, which the barrier for electrons subtracts, is unchecked, as are the density, the permittivity and the bonds.", "properties": {}}, "caveats": ["The potential feels no long-range field, and it sets where the ions near the interface end up, and so the interface's dipole. Melting eight pairs again in r²SCAN moved their mean barriers by up to 0.7 eV, and the standard errors leave that out.", "A stack has a gap if r²SCAN gives it over 0.3 eV at its one k-point. The others are averaged in, and the mean is unsound if they are the majority.", "By our own rule, a cell is partly crystallised if its cations' strongest Bragg peak is over half a perfect crystal's. Glassy ones have 0.15 to 0.4 of it, and some lie between.", "The hybrid's gaps of these glasses can miss those of real films by about 2 eV either way. Silica's is 9.9 eV against a measured 8.9 (Afanas'ev and Stesmans, 2000)."], "against_photoemission": "This very pair wasn't compared. In the check's AlN on Si, the insulator's conduction edge over the channel's valence edge is 1.70 eV below one group's measured value, and the barrier for holes is 0.53 eV below what follows from that group's gap of the insulator. This design may miss by another amount.", "this_stack": {"electron_barrier_ev": null, "hole_barrier_ev": null, "r2scan_gap_at_one_k_point_ev": 0.116}, "mean_of_all_stacks": {"electron_barrier_ev": null, "hole_barrier_ev": null, "percent_with_a_gap": 30.0}, "partly_crystallised": false, "strongest_bragg_peak_of_the_cations": 0.149, "mean_atom_of_the_channel_faces": {"bonds_to_insulator_anions": 1.875, "bonds_to_insulator_cations": 0.438, "bonds_along_the_face": 0.0, "share_with_under_four_bonds": 0.0}, "largest_force_left_ev_angstrom": 0.095, "quench_ps": 13.8, "structure_from_learned_potential": {"lattice_angstrom": [[10.88, 0.0, 0.0], [0.0, 10.88, 0.0], [0.0, 0.0, 32.552]], "sites_fractional": [["Si", 0.9654, 0.9872, 0.4206], ["Si", 0.2719, 0.3006, 0.4202], ["Si", 0.9757, 0.4906, 0.4171], ["Si", 0.2652, 0.7646, 0.4184], ["Si", 0.4696, 0.9646, 0.4259], ["Si", 0.7777, 0.2558, 0.4176], ["Si", 0.5126, 0.4814, 0.4164], ["Si", 0.7422, 0.7915, 0.4252], ["Si", 0.1249, 0.3901, 0.375], ["Si", 0.3696, 0.1266, 0.3841], ["Si", 0.1156, 0.8733, 0.3792], ["Si", 0.3874, 0.629, 0.3772], ["Si", 0.6403, 0.3687, 0.3733], ["Si", 0.8778, 0.1208, 0.3731], ["Si", 0.6129, 0.8825, 0.376], ["Si", 0.8544, 0.6336, 0.3805], ["Si", 0.0043, 0.253, 0.3345], ["Si", 0.2462, 0.0016, 0.3381], ["Si", 0.9943, 0.7466, 0.3368], ["Si", 0.2573, 0.5076, 0.3344], ["Si", 0.498, 0.244, 0.337], ["Si", 0.7456, 0.9992, 0.3341], ["Si", 0.5027, 0.7515, 0.3335], ["Si", 0.7508, 0.5054, 0.3335], ["Si", 0.125, 0.125, 0.2924], ["Si", 0.375, 0.375, 0.2924], ["Si", 0.125, 0.625, 0.2924], ["Si", 0.375, 0.875, 0.2924], ["Si", 0.625, 0.125, 0.2924], ["Si", 0.875, 0.375, 0.2924], ["Si", 0.625, 0.625, 0.2924], ["Si", 0.875, 0.875, 0.2924], ["Si", 0.0, 0.0, 0.2507], ["Si", 0.25, 0.25, 0.2507], ["Si", 0.0, 0.5, 0.2507], ["Si", 0.25, 0.75, 0.2507], ["Si", 0.5, 0.0, 0.2507], ["Si", 0.75, 0.25, 0.2507], ["Si", 0.5, 0.5, 0.2507], ["Si", 0.75, 0.75, 0.2507], ["Si", 0.125, 0.375, 0.2089], ["Si", 0.375, 0.125, 0.2089], ["Si", 0.125, 0.875, 0.2089], ["Si", 0.375, 0.625, 0.2089], ["Si", 0.625, 0.375, 0.2089], ["Si", 0.875, 0.125, 0.2089], ["Si", 0.625, 0.875, 0.2089], ["Si", 0.875, 0.625, 0.2089], ["Si", 0.0, 0.25, 0.1671], ["Si", 0.25, 0.0, 0.1671], ["Si", 0.0, 0.75, 0.1671], ["Si", 0.25, 0.5, 0.1671], ["Si", 0.5, 0.25, 0.1671], ["Si", 0.75, 0.0, 0.1671], ["Si", 0.5, 0.75, 0.1671], ["Si", 0.75, 0.5, 0.1671], ["Si", 0.125, 0.125, 0.1253], ["Si", 0.375, 0.375, 0.1253], ["Si", 0.125, 0.625, 0.1253], ["Si", 0.375, 0.875, 0.1253], ["Si", 0.625, 0.125, 0.1253], ["Si", 0.875, 0.375, 0.1253], ["Si", 0.625, 0.625, 0.1253], ["Si", 0.875, 0.875, 0.1253], ["Si", 0.9961, 0.0044, 0.0828], ["Si", 0.2457, 0.2514, 0.085], ["Si", 0.0041, 0.5002, 0.0824], ["Si", 0.2481, 0.7489, 0.0839], ["Si", 0.5116, 0.9898, 0.0825], ["Si", 0.7497, 0.249, 0.0826], ["Si", 0.5035, 0.4991, 0.0832], ["Si", 0.7568, 0.7455, 0.08], ["Si", 0.1256, 0.372, 0.0401], ["Si", 0.3808, 0.128, 0.0492], ["Si", 0.1244, 0.8782, 0.0436], ["Si", 0.3705, 0.6198, 0.0429], ["Si", 0.6402, 0.3876, 0.0408], ["Si", 0.8665, 0.1201, 0.0387], ["Si", 0.6348, 0.8658, 0.0345], ["Si", 0.8973, 0.631, 0.0376], ["Si", 0.9784, 0.2678, 0.0002], ["Si", 0.2808, 0.9823, 0.0079], ["Si", 0.0127, 0.7749, 0.9912], ["Si", 0.2742, 0.4725, 0.9983], ["Si", 0.4905, 0.2657, 0.0089], ["Si", 0.7888, 0.9655, 0.988], ["Si", 0.4764, 0.7525, 0.9983], ["Si", 0.7865, 0.4964, 0.9943], ["N", 0.8367, 0.7162, 0.8434], ["N", 0.2349, 0.0679, 0.513], ["Si", 0.6108, 0.3348, 0.7109], ["Al", 0.3122, 0.9331, 0.5363], ["N", 0.2189, 0.7812, 0.5407], ["N", 0.7162, 0.5816, 0.9587], ["Si", 0.3732, 0.7583, 0.7035], ["N", 0.5207, 0.7785, 0.6879], ["N", 0.5325, 0.0644, 0.901], ["Al", 0.746, 0.9292, 0.7359], ["N", 0.3543, 0.5227, 0.5086], ["N", 0.9001, 0.8678, 0.9783], ["N", 0.3247, 0.7314, 0.9058], ["N", 0.9924, 0.7496, 0.7037], ["N", 0.9827, 0.4882, 0.7172], ["N", 0.4627, 0.8221, 0.5279], ["N", 0.0121, 0.1173, 0.8105], ["Al", 0.2052, 0.4445, 0.5068], ["N", 0.0979, 0.1637, 0.603], ["N", 0.9906, 0.9935, 0.6545], ["Al", 0.0501, 0.155, 0.6693], ["Al", 0.5005, 0.234, 0.561], ["Al", 0.096, 0.8511, 0.6703], ["N", 0.3757, 0.1968, 0.6042], ["N", 0.2283, 0.9609, 0.8125], ["Al", 0.7496, 0.2543, 0.6313], ["Si", 0.3149, 0.008, 0.6961], ["N", 0.1946, 0.2929, 0.4679], ["Si", 0.0913, 0.9931, 0.8358], ["N", 0.8894, 0.4896, 0.8137], ["N", 0.6236, 0.9908, 0.7644], ["N", 0.0126, 0.2058, 0.5244], ["Al", 0.9369, 0.5201, 0.539], ["N", 0.3294, 0.6189, 0.6848], ["Si", 0.702, 0.5259, 0.7417], ["Al", 0.8838, 0.3066, 0.9278], ["Si", 0.9068, 0.345, 0.7091], ["N", 0.9381, 0.5747, 0.6412], ["N", 0.5563, 0.9942, 0.4694], ["N", 0.7102, 0.2781, 0.9177], ["Al", 0.5224, 0.6864, 0.7948], ["Al", 0.5763, 0.911, 0.6595], ["N", 0.2255, 0.2057, 0.7758], ["Si", 0.4437, 0.4152, 0.4857], ["N", 0.7616, 0.6255, 0.7055], ["Si", 0.4496, 0.4603, 0.8479], ["N", 0.0397, 0.6814, 0.7868], ["Si", 0.1185, 0.1024, 0.9324], ["Al", 0.9762, 0.0387, 0.5913], ["N", 0.0971, 0.0755, 0.883], ["N", 0.6107, 0.1186, 0.5481], ["N", 0.9309, 0.6799, 0.5624], ["Al", 0.0158, 0.2506, 0.4691], ["N", 0.7119, 0.9516, 0.8438], ["Al", 0.7682, 0.7575, 0.5728], ["N", 0.6272, 0.648, 0.5632], ["Si", 0.6112, 0.493, 0.5945], ["N", 0.4586, 0.6087, 0.8394], ["N", 0.7302, 0.9541, 0.6824], ["Si", 0.9691, 0.7743, 0.7537], ["N", 0.4359, 0.255, 0.5047], ["N", 0.9911, 0.4044, 0.5794], ["N", 0.5038, 0.3954, 0.5745], ["Si", 0.9676, 0.706, 0.6125], ["N", 0.2245, 0.3216, 0.5479], ["N", 0.5551, 0.4939, 0.7212], ["N", 0.8865, 0.3817, 0.9783], ["N", 0.1186, 0.7382, 0.9541], ["Si", 0.2446, 0.3641, 0.7805], ["N", 0.7984, 0.0646, 0.6058], ["N", 0.7025, 0.2342, 0.4631], ["Al", 0.5187, 0.0788, 0.7331], ["N", 0.2239, 0.1096, 0.6694], ["N", 0.4788, 0.4608, 0.9069], ["N", 0.7591, 0.377, 0.7292], ["N", 0.2092, 0.6761, 0.4566], ["Al", 0.0094, 0.5139, 0.7725], ["N", 0.3694, 0.3849, 0.8105], ["Al", 0.258, 0.8337, 0.9458], ["Al", 0.401, 0.1036, 0.9396], ["N", 0.5306, 0.2445, 0.7434], ["Si", 0.0591, 0.6355, 0.4665], ["Si", 0.2466, 0.0983, 0.6152], ["N", 0.4667, 0.0378, 0.6781], ["N", 0.9952, 0.8714, 0.8432], ["N", 0.4522, 0.1136, 0.8169], ["N", 0.7465, 0.4146, 0.6065], ["Al", 0.4738, 0.182, 0.6502], ["Si", 0.2426, 0.7998, 0.5945], ["Si", 0.8991, 0.4311, 0.6202], ["Si", 0.9985, 0.7094, 0.8388], ["N", 0.3779, 0.7153, 0.6032], ["N", 0.0168, 0.1954, 0.9539], ["N", 0.7913, 0.5044, 0.5131], ["Al", 0.3161, 0.6897, 0.5028], ["N", 0.7097, 0.5266, 0.8764], ["Si", 0.3857, 0.5865, 0.6355], ["N", 0.5293, 0.1617, 0.9728], ["Si", 0.0663, 0.2139, 0.7736], ["Si", 0.2775, 0.2172, 0.5081], ["N", 0.6119, 0.2623, 0.664], ["N", 0.8611, 0.87, 0.7715], ["Si", 0.913, 0.6122, 0.6913], ["Al", 0.3437, 0.8569, 0.7846], ["N", 0.8502, 0.8123, 0.6202], ["Al", 0.3919, 0.5419, 0.7339], ["Al", 0.4179, 0.6142, 0.9372], ["Al", 0.7455, 0.3913, 0.4781], ["N", 0.3885, 0.7099, 0.7568], ["Si", 0.635, 0.3918, 0.8908], ["N", 0.3466, 0.238, 0.9079], ["N", 0.0023, 0.2264, 0.7259], ["Al", 0.4583, 0.7508, 0.8696], ["N", 0.2769, 0.9563, 0.5939], ["Si", 0.3636, 0.3734, 0.9326], ["N", 0.2593, 0.4387, 0.7353], ["N", 0.8368, 0.9119, 0.4393], ["N", 0.5416, 0.56, 0.6358], ["Si", 0.5118, 0.7657, 0.577], ["Si", 0.6377, 0.1433, 0.9356], ["N", 0.9053, 0.304, 0.6567], ["Al", 0.3369, 0.3683, 0.5906], ["N", 0.9713, 0.3412, 0.8809], ["Si", 0.837, 0.868, 0.8264], ["Si", 0.0712, 0.063, 0.5095], ["N", 0.396, 0.3881, 0.4343], ["N", 0.9817, 0.7602, 0.4834], ["N", 0.093, 0.3829, 0.8009], ["N", 0.9978, 0.9521, 0.5395], ["Si", 0.6814, 0.0006, 0.5722], ["Al", 0.1707, 0.629, 0.9135], ["Al", 0.6563, 0.9324, 0.8991], ["N", 0.7288, 0.893, 0.5326], ["Al", 0.0489, 0.7813, 0.5343], ["N", 0.3711, 0.8673, 0.9872], ["N", 0.2575, 0.8627, 0.6924], ["Al", 0.2146, 0.4884, 0.6832], ["N", 0.0684, 0.5916, 0.8676], ["Si", 0.6878, 0.6391, 0.9137], ["Si", 0.3094, 0.0826, 0.7907], ["N", 0.5814, 0.4834, 0.4683], ["N", 0.8975, 0.3571, 0.4399], ["Si", 0.8383, 0.9494, 0.646], ["N", 0.56, 0.3315, 0.8484], ["N", 0.4834, 0.8473, 0.8209], ["N", 0.368, 0.8581, 0.4403], ["N", 0.3636, 0.0065, 0.7483], ["Si", 0.7701, 0.579, 0.8289], ["Al", 0.4998, 0.2752, 0.7962], ["N", 0.0222, 0.0775, 0.4589], ["N", 0.6629, 0.7479, 0.4701], ["N", 0.1127, 0.7635, 0.6215], ["N", 0.7339, 0.0213, 0.9422], ["N", 0.2404, 0.0254, 0.9544], ["Al", 0.0163, 0.201, 0.8583], ["Al", 0.4611, 0.1858, 0.8684], ["Si", 0.0052, 0.4532, 0.8472], ["Al", 0.6061, 0.6333, 0.6806], ["Si", 0.5947, 0.8666, 0.498], ["Al", 0.5892, 0.1445, 0.4912], ["N", 0.5942, 0.8889, 0.6013], ["N", 0.6043, 0.7657, 0.9029], ["N", 0.3838, 0.3611, 0.9854], ["N", 0.2821, 0.4642, 0.6312], ["Al", 0.8712, 0.8834, 0.4951], ["N", 0.2638, 0.504, 0.9435], ["Si", 0.0751, 0.28, 0.5657], ["N", 0.672, 0.5968, 0.7879], ["Al", 0.6626, 0.6045, 0.5035], ["Si", 0.5796, 0.9739, 0.8132], ["N", 0.0662, 0.5254, 0.5039]]}, "structure_after_r2scan": {"lattice_angstrom": [[10.88, 0.0, 0.0], [0.0, 10.88, 0.0], [0.0, 0.0, 32.552]], "sites_fractional": [["Si", 0.965, 0.9852, 0.4211], ["Si", 0.271, 0.3007, 0.4205], ["Si", 0.9756, 0.4928, 0.4176], ["Si", 0.2664, 0.7639, 0.4187], ["Si", 0.4742, 0.9683, 0.4246], ["Si", 0.779, 0.2554, 0.4178], ["Si", 0.5128, 0.4794, 0.417], ["Si", 0.742, 0.7887, 0.4257], ["Si", 0.1232, 0.3904, 0.3752], ["Si", 0.3696, 0.1288, 0.3836], ["Si", 0.1144, 0.8741, 0.3788], ["Si", 0.3888, 0.6265, 0.377], ["Si", 0.641, 0.3683, 0.3732], ["Si", 0.8779, 0.1206, 0.3728], ["Si", 0.616, 0.8817, 0.3755], ["Si", 0.8537, 0.6325, 0.3804], ["Si", 0.0049, 0.253, 0.3346], ["Si", 0.2472, 0.0013, 0.338], ["Si", 0.9939, 0.7464, 0.3369], ["Si", 0.2567, 0.5067, 0.3346], ["Si", 0.498, 0.2449, 0.3368], ["Si", 0.7464, 0.9992, 0.3339], ["Si", 0.5025, 0.7515, 0.3337], ["Si", 0.7508, 0.5054, 0.3335], ["Si", 0.125, 0.125, 0.2924], ["Si", 0.375, 0.375, 0.2924], ["Si", 0.125, 0.625, 0.2924], ["Si", 0.375, 0.875, 0.2924], ["Si", 0.625, 0.125, 0.2924], ["Si", 0.875, 0.375, 0.2924], ["Si", 0.625, 0.625, 0.2924], ["Si", 0.875, 0.875, 0.2924], ["Si", 0.0, 0.0, 0.2507], ["Si", 0.25, 0.25, 0.2507], ["Si", 0.0, 0.5, 0.2507], ["Si", 0.25, 0.75, 0.2507], ["Si", 0.5, 0.0, 0.2507], ["Si", 0.75, 0.25, 0.2507], ["Si", 0.5, 0.5, 0.2507], ["Si", 0.75, 0.75, 0.2507], ["Si", 0.125, 0.375, 0.2089], ["Si", 0.375, 0.125, 0.2089], ["Si", 0.125, 0.875, 0.2089], ["Si", 0.375, 0.625, 0.2089], ["Si", 0.625, 0.375, 0.2089], ["Si", 0.875, 0.125, 0.2089], ["Si", 0.625, 0.875, 0.2089], ["Si", 0.875, 0.625, 0.2089], ["Si", 0.0, 0.25, 0.1671], ["Si", 0.25, 0.0, 0.1671], ["Si", 0.0, 0.75, 0.1671], ["Si", 0.25, 0.5, 0.1671], ["Si", 0.5, 0.25, 0.1671], ["Si", 0.75, 0.0, 0.1671], ["Si", 0.5, 0.75, 0.1671], ["Si", 0.75, 0.5, 0.1671], ["Si", 0.125, 0.125, 0.1253], ["Si", 0.375, 0.375, 0.1253], ["Si", 0.125, 0.625, 0.1253], ["Si", 0.375, 0.875, 0.1253], ["Si", 0.625, 0.125, 0.1253], ["Si", 0.875, 0.375, 0.1253], ["Si", 0.625, 0.625, 0.1253], ["Si", 0.875, 0.875, 0.1253], ["Si", 0.9958, 0.0031, 0.0829], ["Si", 0.2461, 0.2504, 0.0851], ["Si", 0.0046, 0.4992, 0.0824], ["Si", 0.2487, 0.7481, 0.0843], ["Si", 0.511, 0.99, 0.0826], ["Si", 0.7494, 0.2489, 0.0825], ["Si", 0.5043, 0.4986, 0.0833], ["Si", 0.757, 0.7458, 0.0803], ["Si", 0.1252, 0.3698, 0.0399], ["Si", 0.3805, 0.127, 0.049], ["Si", 0.1257, 0.8776, 0.0442], ["Si", 0.3701, 0.6184, 0.0435], ["Si", 0.6398, 0.3868, 0.0405], ["Si", 0.8664, 0.1187, 0.0391], ["Si", 0.6316, 0.8631, 0.0352], ["Si", 0.8955, 0.6296, 0.0382], ["Si", 0.9769, 0.2653, 0.0003], ["Si", 0.2817, 0.9795, 0.0076], ["Si", 0.0142, 0.7721, 0.9912], ["Si", 0.2738, 0.4705, 0.9986], ["Si", 0.4906, 0.2643, 0.009], ["Si", 0.7861, 0.9654, 0.989], ["Si", 0.4754, 0.7484, 0.9987], ["Si", 0.7857, 0.4949, 0.9945], ["N", 0.8349, 0.714, 0.8436], ["N", 0.2333, 0.0649, 0.5133], ["Si", 0.6084, 0.3322, 0.7112], ["Al", 0.3095, 0.9312, 0.5375], ["N", 0.216, 0.7801, 0.5419], ["N", 0.7198, 0.5819, 0.9583], ["Si", 0.3711, 0.7565, 0.7037], ["N", 0.5182, 0.7767, 0.688], ["N", 0.5319, 0.0624, 0.9009], ["Al", 0.7425, 0.9255, 0.7359], ["N", 0.3528, 0.5191, 0.5089], ["N", 0.9001, 0.8679, 0.9828], ["N", 0.3244, 0.7279, 0.9055], ["N", 0.9894, 0.7476, 0.7038], ["N", 0.9805, 0.4856, 0.7173], ["N", 0.4585, 0.8197, 0.5272], ["N", 0.0114, 0.1161, 0.8111], ["Al", 0.2038, 0.4412, 0.5075], ["N", 0.0956, 0.1619, 0.603], ["N", 0.9873, 0.9912, 0.6545], ["Al", 0.0465, 0.1534, 0.6697], ["Al", 0.498, 0.2312, 0.5611], ["Al", 0.0929, 0.8501, 0.6706], ["N", 0.3731, 0.1947, 0.6045], ["N", 0.2266, 0.9587, 0.8125], ["Al", 0.7481, 0.2526, 0.6316], ["Si", 0.3122, 0.006, 0.6963], ["N", 0.1948, 0.2919, 0.4682], ["Si", 0.09, 0.9911, 0.836], ["N", 0.8885, 0.4874, 0.8138], ["N", 0.6201, 0.9877, 0.7642], ["N", 0.0128, 0.2058, 0.5241], ["Al", 0.9369, 0.5193, 0.5389], ["N", 0.3279, 0.6168, 0.6848], ["Si", 0.7001, 0.5232, 0.7419], ["Al", 0.8826, 0.3053, 0.928], ["Si", 0.9047, 0.343, 0.7094], ["N", 0.9356, 0.5723, 0.6413], ["N", 0.5574, 0.993, 0.4689], ["N", 0.7099, 0.2757, 0.9178], ["Al", 0.5209, 0.6844, 0.7948], ["Al", 0.5732, 0.909, 0.6597], ["N", 0.224, 0.2037, 0.7759], ["Si", 0.4429, 0.4124, 0.4861], ["N", 0.7594, 0.6231, 0.7057], ["Si", 0.4494, 0.458, 0.8484], ["N", 0.0366, 0.6787, 0.7866], ["Si", 0.1163, 0.0988, 0.9327], ["Al", 0.9731, 0.038, 0.592], ["N", 0.096, 0.0716, 0.8834], ["N", 0.6071, 0.1154, 0.5481], ["N", 0.9291, 0.6785, 0.5626], ["Al", 0.0159, 0.2506, 0.469], ["N", 0.71, 0.9501, 0.8437], ["Al", 0.7673, 0.7543, 0.5723], ["N", 0.6247, 0.6467, 0.563], ["Si", 0.6092, 0.4896, 0.5948], ["N", 0.4574, 0.6058, 0.8389], ["N", 0.7271, 0.9521, 0.6825], ["Si", 0.9664, 0.7724, 0.7538], ["N", 0.435, 0.2521, 0.5046], ["N", 0.9897, 0.4028, 0.5795], ["N", 0.5024, 0.3918, 0.5749], ["Si", 0.9642, 0.7038, 0.6128], ["N", 0.2236, 0.3186, 0.5483], ["N", 0.5529, 0.4918, 0.7213], ["N", 0.8848, 0.3793, 0.9789], ["N", 0.1174, 0.7397, 0.9532], ["Si", 0.244, 0.3619, 0.781], ["N", 0.7956, 0.0623, 0.606], ["N", 0.7031, 0.2327, 0.4632], ["Al", 0.5157, 0.0763, 0.7332], ["N", 0.22, 0.1075, 0.6699], ["N", 0.4792, 0.4597, 0.907], ["N", 0.7564, 0.3743, 0.7291], ["N", 0.2115, 0.6794, 0.4577], ["Al", 0.0079, 0.5121, 0.7725], ["N", 0.3673, 0.3812, 0.8117], ["Al", 0.2583, 0.8335, 0.945], ["Al", 0.4004, 0.1026, 0.9398], ["N", 0.5267, 0.2422, 0.7434], ["Si", 0.0601, 0.6353, 0.4669], ["Si", 0.244, 0.0967, 0.6158], ["N", 0.4636, 0.0363, 0.6782], ["N", 0.9935, 0.8692, 0.8427], ["N", 0.451, 0.1113, 0.817], ["N", 0.7451, 0.4123, 0.6066], ["Al", 0.4714, 0.1806, 0.6504], ["Si", 0.2397, 0.7981, 0.5955], ["Si", 0.8976, 0.429, 0.6203], ["Si", 0.9964, 0.7067, 0.8388], ["N", 0.3758, 0.7131, 0.603], ["N", 0.0149, 0.1927, 0.954], ["N", 0.7913, 0.5038, 0.5129], ["Al", 0.3129, 0.6846, 0.5055], ["N", 0.7096, 0.5234, 0.8764], ["Si", 0.3842, 0.5849, 0.6355], ["N", 0.5292, 0.1607, 0.9726], ["Si", 0.0646, 0.2133, 0.7742], ["Si", 0.2762, 0.2146, 0.5084], ["N", 0.6103, 0.2592, 0.6643], ["N", 0.8583, 0.868, 0.7715], ["Si", 0.9106, 0.6097, 0.6915], ["Al", 0.3416, 0.8546, 0.7849], ["N", 0.8462, 0.8096, 0.6202], ["Al", 0.3903, 0.5415, 0.7345], ["Al", 0.4178, 0.6129, 0.9376], ["Al", 0.7461, 0.3904, 0.4782], ["N", 0.3863, 0.7086, 0.7568], ["Si", 0.6346, 0.3893, 0.8908], ["N", 0.3463, 0.237, 0.908], ["N", 0.0004, 0.2248, 0.7264], ["Al", 0.4578, 0.7476, 0.8693], ["N", 0.2753, 0.9544, 0.5948], ["Si", 0.3638, 0.3723, 0.9328], ["N", 0.2589, 0.4375, 0.7359], ["N", 0.8378, 0.9084, 0.4395], ["N", 0.5401, 0.5578, 0.636], ["Si", 0.5095, 0.7645, 0.5768], ["Si", 0.6372, 0.1403, 0.9356], ["N", 0.9044, 0.3014, 0.6568], ["Al", 0.3355, 0.3655, 0.5911], ["N", 0.9716, 0.339, 0.8813], ["Si", 0.8351, 0.8661, 0.8264], ["Si", 0.0693, 0.0621, 0.5098], ["N", 0.3953, 0.3878, 0.4341], ["N", 0.9835, 0.7616, 0.4836], ["N", 0.0915, 0.3806, 0.8009], ["N", 0.9937, 0.9522, 0.5397], ["Si", 0.6785, 0.9982, 0.5723], ["Al", 0.1709, 0.6277, 0.9134], ["Al", 0.6542, 0.9292, 0.899], ["N", 0.7268, 0.8911, 0.5325], ["Al", 0.0469, 0.7809, 0.535], ["N", 0.3711, 0.8645, 0.9867], ["N", 0.2551, 0.8606, 0.6922], ["Al", 0.2164, 0.4852, 0.6838], ["N", 0.0676, 0.5895, 0.8676], ["Si", 0.6905, 0.6376, 0.9132], ["Si", 0.308, 0.0807, 0.7909], ["N", 0.5808, 0.4806, 0.4685], ["N", 0.8977, 0.3573, 0.44], ["Si", 0.8349, 0.9465, 0.6461], ["N", 0.5591, 0.3291, 0.8485], ["N", 0.4815, 0.845, 0.8209], ["N", 0.3682, 0.8648, 0.4348], ["N", 0.3608, 0.0038, 0.7484], ["Si", 0.7688, 0.5763, 0.829], ["Al", 0.4979, 0.2727, 0.7965], ["N", 0.0208, 0.0769, 0.4592], ["N", 0.6591, 0.7452, 0.4697], ["N", 0.1089, 0.7622, 0.6218], ["N", 0.7325, 0.017, 0.9424], ["N", 0.2403, 0.0234, 0.9543], ["Al", 0.0175, 0.1991, 0.8588], ["Al", 0.4599, 0.184, 0.8686], ["Si", 0.004, 0.4507, 0.8473], ["Al", 0.6034, 0.6312, 0.6811], ["Si", 0.5925, 0.8647, 0.4977], ["Al", 0.5887, 0.1432, 0.4913], ["N", 0.5897, 0.8886, 0.6012], ["N", 0.6036, 0.7621, 0.9023], ["N", 0.3846, 0.3607, 0.9856], ["N", 0.2803, 0.4621, 0.6314], ["Al", 0.8721, 0.8847, 0.496], ["N", 0.2634, 0.503, 0.9436], ["Si", 0.0736, 0.2785, 0.5659], ["N", 0.6703, 0.5948, 0.7881], ["Al", 0.661, 0.6024, 0.5037], ["Si", 0.5774, 0.9714, 0.8132], ["N", 0.0688, 0.5278, 0.505]]}, "definitions": "The barrier for holes is the channel's valence edge less the insulator's, and that for electrons is the insulator's conduction edge less the channel's. By our own rule, the glass's valence edge passes over one filled level for every 20 anions, which in oxides usually puts it 0.2 to 0.7 eV under the highest, and with nitrogen can put it further. Its conduction edge passes over up to as many empty levels that are spread over fewer than ten atoms.", "notes_on_the_results": {"why_null": "Most of this design's stacks have no gap, so charge can cross their interfaces and pin the line-up. The mean barriers are left null, as are those of each stack with no gap."}, "run_times": ["r²SCAN and HSE06 on the channel's crystal in our DFT code (8 atoms): 26 s on 16 vCPUs (Intel Xeon).", "melt, quench and vibrations of the glass with PET-MAD, 6 runs (130 atoms): 1,259 to 3,785 s each on 4 vCPUs (AMD EPYC, Intel Xeon).", "r²SCAN relaxation of the glass in our DFT code, 5 runs (130 atoms): 117 to 394 s each on 16 vCPUs (AMD EPYC, Intel Xeon).", "levels of the glass in our DFT code, once with HSE06 and twice with dielectric-dependent PBE0, 5 runs (130 atoms): 137 to 277 s each on 16 vCPUs (AMD EPYC, Intel Xeon).", "r²SCAN relaxation of the glass in our DFT code, with no result: 255 s on 16 vCPUs (Intel Xeon).", "melt and quench of the insulator on the channel with PET-MAD, 10 runs (259 atoms): 1,031 to 1,644 s each on 16 vCPUs (AMD EPYC, Intel Xeon).", "r²SCAN relaxation of the stack in our DFT code, 10 runs (259 atoms): 80 to 393 s each on 16 vCPUs (AMD EPYC)."]}